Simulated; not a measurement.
{"material": "amorphous Si₆₆Al₃₄ oxynitride with 11% N", "nominal_atomic_percent": {"Al": 12.43, "N": 6.98, "O": 56.45, "Si": 24.14}, "how_its_cells_were_made": "The learned potential PET-MAD-S 1.6 cooled 6 melts of about 101 atoms (starting temperature 3900 to 4400 K) at 86 to 97 K/ps, with its pressure corrected to DFT's, to 45% of their starting temperature, and then to 300 K in a few ps. VASP, in r²SCAN+rVV10 without spin, then relaxed each glass's atoms and volume at 0 K. Springs kept the hot anions from pairing. So fast a quench leaves more disorder than a real glass has, and the composition may really crystallise or unmix.", "cell": "Number 6 of 6. One cell's values scatter about the glass's.", "atoms_in_the_cell": {"Al": 13, "N": 7, "O": 59, "Si": 25}, "structure": {"method": "A learned potential's quench, last relaxed in r²SCAN+rVV10 by our DFT code.", "cubic_cell_side_angstrom": 11.002, "positions_angstrom": {"Al": [[7.7, 10.73, 8.74], [0.35, 4.69, 10.64], [0.57, 9.03, 5.43], [0.71, 5.74, 5.36], [2.67, 3.11, 9.75], [10.53, 8.33, 2.93], [4.16, 6.65, 2.81], [3.1, 2.38, 3.92], [10.18, 0.02, 2.86], [1.13, 3.55, 7.48], [7.45, 1.3, 0.95], [6.06, 6.55, 0.17], [8.68, 2.09, 3.61]], "N": [[5.69, 0.57, 1.19], [7.36, 7.67, 3.48], [4.55, 4.6, 7.59], [4.84, 5.78, 10.13], [10.9, 2.3, 6.88], [7.27, 5.82, 1.33], [0.63, 4.16, 1.4]], "O": [[7.03, 7.24, 9.94], [5.41, 5.58, 3.27], [7.0, 9.15, 1.2], [0.88, 10.93, 6.14], [0.26, 0.71, 1.71], [3.88, 2.96, 5.37], [1.89, 2.12, 10.9], [0.56, 6.4, 10.46], [1.95, 4.93, 6.53], [7.94, 5.45, 4.18], [10.5, 5.79, 6.57], [2.66, 6.01, 2.28], [9.28, 4.81, 10.65], [0.46, 4.78, 3.99], [2.47, 9.23, 5.89], [9.33, 2.85, 9.08], [6.02, 10.69, 8.3], [9.39, 3.49, 3.0], [2.84, 0.97, 1.98], [4.59, 0.86, 3.62], [1.47, 7.31, 4.98], [1.75, 10.62, 10.88], [8.46, 9.23, 8.97], [10.65, 8.46, 6.76], [2.71, 2.7, 7.83], [7.73, 2.8, 0.25], [2.63, 6.22, 8.71], [10.03, 1.08, 4.43], [1.83, 9.97, 8.38], [0.24, 9.69, 3.84], [5.05, 9.38, 10.54], [2.95, 7.72, 10.84], [3.81, 9.7, 1.79], [6.92, 4.22, 9.23], [9.15, 9.47, 2.61], [8.64, 0.97, 2.23], [5.34, 2.08, 7.38], [8.34, 7.28, 6.18], [2.59, 4.81, 11.0], [4.94, 7.43, 1.34], [6.77, 10.32, 3.54], [10.89, 0.61, 9.14], [3.89, 7.92, 3.97], [0.4, 8.19, 1.48], [7.06, 1.9, 4.21], [7.45, 0.09, 10.52], [3.64, 0.23, 7.01], [3.09, 3.48, 2.58], [0.01, 8.99, 9.95], [3.7, 6.93, 6.41], [1.0, 3.89, 9.2], [1.55, 1.9, 4.58], [5.89, 0.06, 5.76], [9.32, 6.85, 8.56], [8.68, 0.75, 7.74], [9.28, 7.44, 0.04], [9.85, 5.9, 2.05], [4.43, 3.15, 9.83], [10.0, 7.31, 4.23]], "Si": [[5.26, 4.4, 9.22], [0.01, 7.78, 11.0], [10.58, 4.5, 2.67], [9.95, 1.61, 8.17], [8.23, 3.61, 9.99], [8.45, 6.95, 4.61], [3.02, 7.8, 5.26], [4.06, 8.62, 0.6], [6.22, 10.25, 0.26], [6.14, 0.6, 4.29], [8.44, 7.78, 9.52], [1.61, 0.91, 0.88], [7.53, 9.16, 2.73], [5.26, 0.48, 7.18], [3.22, 6.19, 10.23], [9.75, 7.13, 7.03], [4.28, 0.26, 2.07], [0.81, 10.35, 9.59], [3.27, 5.68, 7.33], [8.83, 5.94, 0.81], [0.32, 1.4, 5.47], [6.92, 6.02, 3.01], [4.12, 3.06, 6.94], [2.27, 10.47, 6.95], [2.26, 4.55, 1.72]]}}, "density": {"method": "The volume that VASP's r²SCAN+rVV10 gave after the learned potential's quench.", "known_error": "It was 4% from the measured density (root mean square) in 45 oxide glasses and dense films.", "g_per_cm3": 2.61}, "thermal_conductivity": {"method": "Calculated by the harmonic theory of Allen and Feldman, in r²SCAN+rVV10 without spin, by our plane-wave PAW DFT code. That relaxed the cell's atoms again at its volume, to 0.003 eV/Å, and found its force constants by perturbation theory, at 500 eV and Γ. They were interpolated to 4×4×4 wavevectors, with the long-ranged forces of the Born charges. A mode's diffusivity sums its couplings to the others by the heat flux, and we gave that sum's delta function a Gaussian's standard deviation of 1.5 meV, which is four spacings of the lower half of the modes. The modes have Bose–Einstein statistics, and the structure is frozen at every temperature. Anharmonicity, the long free paths of sound waves, any electrons' heat and a film's interfaces are left out.", "known_error": "It usually reads low, and it failed its check on films. For about 55 bulk oxide glasses at room temperature, it gave a median 0.8 of the measured value, and 0.65 to 1.1 for eight in ten. About a quarter of those were measured as diffusivities, which we multiplied by our own heat capacities. For 19 oxide and nitride films the median was 0.8 too, but that range was 0.5 to 1.6, and it predicted the changes between one laboratory's films no better than assuming none. In–Zn and In–Ga–Zn oxides read 0.45 to 0.75, and no oxide of Hf or Zr could be checked. Other temperatures are nearly unchecked, and the cold values can be much lower still, as Si₃N₄'s was at 100 K.", "at_300_k_w_per_m_k": 1.0, "along_x_y_and_z_at_300_k_w_per_m_k": [1.01, 0.934, 1.06], "by_temperature_w_per_m_k": {"100 K": 0.444, "150 K": 0.653, "200 K": 0.805, "250 K": 0.917, "300 K": 1.0, "400 K": 1.12, "500 K": 1.19, "600 K": 1.23}}, "dielectric_response": {"method": "Perturbation theory in r²SCAN+rVV10 by our DFT code, on a shifted 2×2×2 mesh, with the ions' part from the harmonic modes at Γ. One soft mode can dominate that part in a cell.", "known_error": "These weren't themselves checked against measurements. In 356 oxide cells both constants were a median 2% above those of a method in VASP, whose static constant erred by about 25% against measured oxides. That one was 1.6 to 1.8 times too high for five of nine films with much La or Zr, and only 0.4 to 0.6 of the four highest measured constants, those of Nb₂O₅, SrTa₂O₆, LaLuO₃ and a bismuth borate.", "electronic_dielectric_constant": 2.53, "static_dielectric_constant": 6.06, "mean_born_charges_e": {"Al": 2.75, "N": -1.98, "O": -1.72, "Si": 3.18}}, "run_times": ["r²SCAN+rVV10 relaxation, perturbation theory with a field and Allen–Feldman sums in our DFT code (104 atoms): 395 s on 16 vCPUs (AMD EPYC)."]}